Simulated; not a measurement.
{"formula": "YPuBr5", "space_group": "P2_1/m", "property": "relaxed structure and formation energy", "method": {"name": "r²SCAN+rVV10", "program": "dft", "known_error": "On compounds of Pa to Cm in our tests, with or without rVV10, it missed over 50 measured formation enthalpies by 0.07 to 0.08 eV per atom and 147 volumes by 2.2% on average."}, "notes": ["The values with spin–orbit coupling rest on a further run, with no atom moved and the spins started along c. All the others leave it out. With Pa to Cm we haven't tested the coupling's effect on the formation energy against measurement, and it can differ much between functionals and between programs.", "The hull is built from a list of measured and predicted phases of these elements, in the same method. Most of those were relaxed by a learned potential and then loosely by DFT, which in a few left the potential's cell as it was.", "In our tests the cohesive energies of 22 transition metals missed by 0.4 eV per atom on average, and a compound carries its elements' errors in proportion.", "In our tests the cohesive energies of Th to Cm missed by up to 1 eV per atom.", "The density takes Pu's mass number as 244.", "A label such as Br1 counts that element's sites, in the structure's order.", "Our list of phases has no other structure of this formula, so none was compared.", "A partly filled 5f shell has several states in r²SCAN, and a calculation can end in one that is up to 0.1 eV per atom above the lowest, with another gap and another ranking of the magnetic orders. In our tests, r²SCAN's volumes for metals with moments on plutonium ran from 6% too small to 10% too large.", "The moments on plutonium are the spins alone, without the orbital moment, which opposes the spin and is usually as large or larger. The real moments on plutonium, and their order, may be quite different, and in many such metals they vanish. With five 5f electrons plutonium's real moment is about 1 μB at most, and with six it is zero, so a larger spin here doesn't mean a larger real moment.", "Plutonium has no stable isotope, so this crystal is radioactive.", "Its two gaps alone don't show whether spin–orbit coupling has inverted the bands.", "Without a U, r²SCAN+rVV10 can turn an insulating oxide or halide with moments into a metal.", "r²SCAN+rVV10 can give a metal moments that are too large, or that the real one lacks, and can choose the wrong order."], "caution": "Some of these results are doubtful; see the notes after them.", "structure": {"cell": {"a": 7.777, "b": 4.053, "c": 13.26, "beta": 89.22}, "sites": [["Y", "2e", 0.079, 0.25, 0.1549], ["Pu", "2e", 0.5692, 0.25, 0.6562], ["Br", "2e", 0.1557, 0.25, 0.7838], ["Br", "2e", 0.1417, 0.25, 0.3671], ["Br", "2e", 0.4462, 0.25, 0.1737], ["Br", "2e", 0.6681, 0.25, 0.4313], ["Br", "2e", 0.8114, 0.25, 0.9875]], "relaxed_in": "r²SCAN+rVV10", "before_relaxation": {"source": "a calculated one from the Alexandria database", "space_group": "P2_1/m", "cell": {"a": 8.488, "b": 4.066, "c": 13.722, "beta": 94.21}, "sites": [["Y", "2e", 0.0826, 0.25, 0.1544], ["Pu", "2e", 0.5906, 0.25, 0.6428], ["Br", "2e", 0.1284, 0.25, 0.7943], ["Br", "2e", 0.1466, 0.25, 0.3654], ["Br", "2e", 0.4241, 0.25, 0.191], ["Br", "2e", 0.6504, 0.25, 0.4285], ["Br", "2e", 0.8217, 0.25, 0.9809]]}}, "values": {"formation_energy_eV_per_atom": -2.006, "energy_above_hull_meV_per_atom": 0, "cohesive_energy_eV_per_atom": 4.21, "band_gap_eV": 0.0, "states_at_fermi_level_per_eV_per_atom": 0.13, "unenhanced_sommerfeld_coefficient_mJ_per_K2_per_mol_of_atoms": 0.3, "density_g_per_cm3": 5.82, "volume_Å3_per_atom": 29.85, "magnetic_order": "ferromagnetic", "kind_of_order_is_decided_in_this_method": false, "net_moment_μB_per_formula_unit": 6.0, "formation_energy_with_spin_orbit_eV_per_atom": -1.97, "band_gap_with_spin_orbit_eV": 0.11, "dimensions_of_bonding": 3, "is_polar": false, "nearest_neighbours_Å": {"Y–Br": 2.84, "Pu–Br": 2.99}, "neighbours": {"Y": "7 Br at 2.84 to 3.06 Å", "Pu": "8 Br (7 at 2.99 to 3.07 and 1 at 3.61 Å)", "Br1": "2 Y at 2.84 Å (91° apart) and 1 Pu at 3.61 Å", "Br2 and Br3": "1 Y at 2.86 to 2.87 Å and 2 Pu at 3.03 to 3.04 Å", "Br4": "3 Pu (2 at 2.99 and 1 at 3.07 Å)", "Br5": "3 Y (2 at 2.89 and 1 at 3.06 Å)"}, "lowest_mixture_of_other_formulas": [{"formula": "Pu3Br7", "space_group": "P6_3mc", "share_of_atoms": 0.476, "formation_energy_eV_per_atom": -1.907, "structure_is_from": "Alexandria"}, {"formula": "Y2Br5", "space_group": "P2_1/m", "share_of_atoms": 0.333, "formation_energy_eV_per_atom": -2.055, "structure_is_by_analogy": true}, {"formula": "YBr3", "space_group": "C2/m", "share_of_atoms": 0.191, "formation_energy_eV_per_atom": -2.13, "structure_is_from": "the Materials Project"}], "energy_above_that_mixture_meV_per_atom": -7}, "notes_on_the_results": {"notes": ["DFT reaches this structure both by itself and after a learned potential has taken the relaxation's first steps. No distortion of lower symmetry was looked for, except any that an order of spins or orbitals brings, so the crystal may be unstable against one.", "The states at the Fermi level are averaged over about 0.1 eV. Its bands overlap so little that this average may be what gives it most of them, so they and the Sommerfeld coefficient are only rough.", "Through its 7 Br, Y shares edges with 4 Y and 2 Pu, and corners with 2 Pu. Through its 8 Br, Pu shares faces with 2 Pu, edges with 2 Y and 2 Pu, and corners with 2 Y.", "The crystal's strongest bonds, judged by their lengths, formed layers before its relaxation, and now form a three-dimensional network. A bond that joins them, Pu–Br, has shortened from 4.57 to 3.61 Å.", "The formation energy is relative to hcp Y (ferromagnetic in r²SCAN+rVV10, unlike the real metal; the moments lower that metal by about 40 meV per Y atom), distorted δ-Pu (not its usual form, antiferromagnetic in r²SCAN+rVV10, unlike the real metal) and solid Br₂.", "The magnetic order is undecided, since the lowest states are too close to rank with confidence.", "Any gap is under 0.05 eV, as the valence and conduction bands touch or nearly do. DFT can miss strong correlation in the 5f bands of plutonium, so the real states at the Fermi level may be quite different."]}, "run_times": {"relaxation_and_ground_state": ["The learned potential PET-OMat, first guess at the structure, which DFT may not use (14 atoms): 11 s on 4 vCPUs (AMD EPYC).", "r²SCAN+rVV10 single point, 2 runs (14 atoms, 24 k-points, spin-polarised): 94 s to 1.7 min each on 4 vCPUs (AMD EPYC).", "r²SCAN+rVV10 single point, 21 runs (spin-polarised, light settings): from 24 s (14 atoms, 60 k-points) to 8.3 min (56 atoms, 12 k-points) on 16 vCPUs, summing to 37 min.", "r²SCAN+rVV10 relaxation, 7 runs (spin-polarised): from 81 s (14 atoms, 36 k-points, 2 steps) to 11 min (14 atoms, 96 k-points, 13 steps) on 16 vCPUs (Intel Xeon), summing to 35 min.", "r²SCAN+rVV10 single point with band energies, 3 runs (14 atoms, 224 k-points, spin-polarised): from 2.6 min (bands at 5 k-points) to 3.5 min (bands at 168 k-points) on 16 vCPUs (Intel Xeon), summing to 8.9 min.", "r²SCAN+rVV10 single point with density of states (14 atoms, 48 k-points, 384-point k-mesh for the density of states, spin-polarised): 73 s on 16 vCPUs (Intel Xeon).", "r²SCAN+rVV10+SOC single point with density of states (14 atoms, 48 k-points, 384-point k-mesh for the density of states): 12 min on 16 vCPUs (Intel Xeon).", "r²SCAN+rVV10+SOC single point with band energies, 2 runs (14 atoms, 48 k-points): 8.9 min (bands at 18 k-points) and 27 min (with a search for the band edges over many further k-points) on 16 vCPUs (Intel Xeon).", "Together these used 35 vCPU-hours."]}}